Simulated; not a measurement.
{"title": "Dissociative adsorption, on bare Pd(111): Ti(NMe₂)₄ dissociates at its bond to NMe₂", "sort": "dissociative adsorption", "process": "Steps of this sort occur in chemical vapour and atomic layer deposition. These molecules and this surface are one of many combinations that were calculated for comparison, and need not be a working process.", "equation": "Ti(NMe₂)₄ → Ti(NMe₂)₃* + NMe₂*", "notation": "A star marks what is bound to the surface. NMe₂ is dimethylamido.", "surface": "bare Pd(111)", "molecules": ["Ti(NMe₂)₄, tetrakis(dimethylamido)titanium (TDMAT)"], "series": [{"series": "on several surfaces: Ti(NMe₂)₄ dissociates at its bond to NMe₂", "what_changes": "the surface", "here": "bare Pd(111)"}, {"series": "on bare Pd(111): TiL₄ dissociates at its bond to L", "what_changes": "the ligand L", "here": "NMe₂"}], "method": {"slab": "The slab was cut from the bulk crystal, with 4 atomic layers. The lowest 2 are held at the bulk's places. The cell has r²SCAN+rVV10's own lattice constants. For this record DFT relaxed all but the 32 held atoms of the slab's 64 (Pd₆₄), in a periodic cell of 11.00 by 11.00 Å at 120° (1.05 nm²) that is 25 Å high.", "dft": "Plane-wave PAW DFT in our DFT code, with a cutoff of 510 eV (around which the plane waves fade out), a 3×3 mesh of k-points shifted from Γ by 0.5 and 0.5 of a step, Gaussian smearing of 0.2 eV and a dipole correction. Each gas is one molecule in a box, at the same cutoff. Structures were converged on r²SCAN+rVV10's own forces, to 0.03 eV/Å unless a doubt says otherwise, by our optimiser, in which a learned potential only chooses the next point. Each energy is then a single point with a search for lower electronic states, magnetic ones included. That search keeps the metal's magnetic order.", "search": "Paths were searched with the potential PET-MAD (PET-MAD-S 1.6, learned from r²SCAN without spin), with D3(BJ) added. From 6 choices of reacting atoms it relaxed 266 poses with the bonds half made, tried to climb from 40 of them to saddles, and drove the bonds from 20 other starts, and found 33 paths, repeats included. The choices were of these sorts: over one Pd atom; with the molecule's Ti brought to a Pd atom bonded to nine Pd, and its N to a Pd atom bonded to nine Pd; with only the ligand brought to a Pd atom bonded to nine Pd. A second learned potential made 188 further searches for saddles and relaxed 200 poses of the adsorbed gas. 8 of the lowest paths were then tried in DFT. The record gives one that runs downhill from the gas if there is one, and otherwise the lowest, preferring those without side reactions. Each saddle has a negative curvature in DFT, and was followed down on both sides. A lower path, or another reaction altogether, may exist. Any barrier between the gas and the path's start wasn't searched for in DFT.", "zero_point_terms": "They are harmonic, from the vibrations of 14 atoms at and around the reacting bonds, with all the others held. Each is for r²SCAN+rVV10's own states, and needn't suit a method whose value is between others. None is given for a value whose free molecule isn't wholly among those atoms. ", "warnings": "The optimiser's points go through the program's interface for dynamics, which can warn of a trajectory's energy whenever the search jumps to an unrelated structure. A real change of electronic state at a given structure shows against its single point, and is then listed as a doubt."}, "known_errors": ["This sort of step missed our check against measurements. Against 10 barriers from the gas to the dissociation of H₂, CH₄ and NH₃ on elemental metals, derived from experiments, r²SCAN+rVV10 was off by 0.34 eV on average (55% of their mean size), and too low in 9. Of 24 differences over 0.3 eV between those cases, r²SCAN+rVV10 had the right sign in 24, and was off by 0.26 eV (35%) on average. Most of the references are for a rigid face, where ours relaxes. That of H₂ on Ru is on the way in from the gas, where ours is a later saddle. No precursor was checked.", "In 97 random steps of this kind, searched with one potential, a second search with twice the tries found a path more than 0.1 eV lower, or one with no barrier, in 16, where barriers averaged 0.9 eV. Three slower ones hadn't ended, and neither search can find a mechanism that wasn't among its routes.", "On our structures, mostly of non-metals, VASP's single points repeated 133 of r²SCAN+rVV10's barriers to 0.008 eV on average (1% of their mean size), and 159 reaction energies to 0.012 eV (1%). A finer k-mesh moved such values by under 0.01 eV on average (under 1%), and by 0.17 eV at most.", "Energies are electronic ones, extrapolated to no smearing, with no zero-point, thermal or entropy terms and no spin–orbit coupling. They hold for this slab and coverage, and the slab's size wasn't varied for this case."], "doubts": ["Some of these results are doubtful; see the notes after them."], "reacting_bonds": {"site_and_mechanism": "over one Pd atom", "bonds_to_break": ["Ti65–N67"], "pairs_that_the_search_drew_together": ["Ti65–Pd53", "N67–Pd53"]}, "outcome": "One saddle was found on the path.", "values": [{"quantity": "barrier", "definition": "The energy of the saddle less that of the adsorbed complex. The path itself starts 0.27 eV above the latter, and no barrier between those two was calculated.", "eV": {"r²SCAN+rVV10": 0.76, "rev-vdW-DF2": 0.73, "RPBE": 0.71}, "agreement": "The slab's 2 methods with dispersion span 0.03 eV, or 4% of r²SCAN+rVV10's value.", "zero_point_term_to_add_eV": {"r²SCAN+rVV10": -0.09}}, {"quantity": "saddle's energy from the gas", "definition": "The energy of the saddle less that of the reactants apart. It's negative where the saddle lies below the gas's level.", "eV": {"r²SCAN+rVV10": -2.29, "rev-vdW-DF2": -1.76, "RPBE": 1.65}}, {"quantity": "reverse barrier", "definition": "The energy of the saddle less that of the path's end.", "eV": {"r²SCAN+rVV10": 0.03, "rev-vdW-DF2": 0.01, "RPBE": -0.07}, "agreement": "The slab's 2 methods with dispersion span 0.02 eV.", "zero_point_term_to_add_eV": {"r²SCAN+rVV10": -0.01}}, {"quantity": "largest rise", "definition": "Each method's own largest rise from one state to a later one, between the reactants and the products, among the states that it calculated. In r²SCAN+rVV10 it's from the adsorbed complex to the saddle.", "eV": {"r²SCAN+rVV10": 0.76, "rev-vdW-DF2": 0.73, "RPBE": 1.72}, "agreement": "The slab's 2 methods with dispersion span 0.03 eV, or 4% of r²SCAN+rVV10's value.", "zero_point_term_to_add_eV": {"r²SCAN+rVV10": -0.09}}, {"quantity": "adsorption energy", "definition": "The energy of the adsorbed complex less that of the reactants apart. It's negative where the gas binds, before it reacts. Only places near the reacting sites were searched.", "eV": {"r²SCAN+rVV10": -3.05, "rev-vdW-DF2": -2.49, "RPBE": 0.95}}, {"quantity": "reaction energy", "definition": "The energy of the path's end less that of the reactants apart. It's negative where the step releases energy. The product is the minimum in which this path ends, and may not be the lowest.", "eV": {"r²SCAN+rVV10": -2.32, "rev-vdW-DF2": -1.78, "RPBE": 1.72}}, {"quantity": "reaction energy to the lowest product found", "definition": "The same equation's energy, to the lowest product of a separate search over sites and conformers, which a learned potential proposed and DFT relaxed. No path to that product was calculated. This case's series take this value. Its route or site, before it relaxed: over one Pd atom. In it Ti65 is bonded to N94, N67, N85, Pd49, Pd64 and Pd52; N76 is bonded to C77, C75, Pd58 and Pd53.", "eV": {"r²SCAN+rVV10": -2.9, "rev-vdW-DF2": -2.38, "RPBE": 1.18}}], "notes": ["No rate is given, since the barrier or the vibrations that were calculated don't support one.", "In rev-vdW-DF2 the atoms' moments differ much from r²SCAN+rVV10's in the surface before the step, the saddle, the path's end and the adsorbed complex.", "In RPBE the atoms' moments differ much from r²SCAN+rVV10's in the surface before the step, the saddle, the path's end and the adsorbed complex."], "states": {"about": "All of these are r²SCAN+rVV10's, unless a key names another method. An atom's number is its place in the cell, and a bonded neighbour is any atom within about 1.3 times the sum of the covalent radii, which at a saddle can be a mere contact. Energies count from the surface before the step, with any arriving gas far away. An imaginary wavenumber is from DFT's curvature along a direction that the optimiser's model gave, so its size is a lower limit. Atoms' moments are Hirshfeld's. Where a molecule has no bound empty level, its LUMO is a state of its box. A d band's centre is taken from 10 eV below the Fermi level to 5 eV above. The dipole is the whole cell's, and is positive where its positive end is on top.", "in_order": [{"state": "the surface before the step", "is": "a minimum", "bonded_neighbours_Å": {"Pd53": "9 Pd at 2.75 to 2.76"}, "bader_charges_e": {"Pd53": -0.04}, "moments_muB": {"cell": 25.02, "Pd53": 0.33}, "work_function_eV": 5.27, "d_band_centres_from_the_fermi_level_eV": {"Pd53": -1.94}, "cell's_moment_by_method_muB": {"r²SCAN+rVV10": 25.0, "rev-vdW-DF2": 0.0, "RPBE": 0.0}, "dipole_e_Å": 0.0}, {"state": "the arriving gas", "is": "a molecule of TiC₈H₂₄N₄", "lengths_Å": {"Ti65–N67": 1.91}, "bonded_neighbours_Å": {"Ti65": "N76 1.91, N94 1.91, N85 1.91, N67 1.91", "N67": "C68 1.44, C66 1.45, Ti65 1.91"}, "bader_charges_e": {"Ti65": 2.07, "N67": -1.22}, "homo_lumo_gap_eV": {"r²SCAN+rVV10": 3.47}}, {"state": "the adsorbed complex", "is": "a minimum off the path, the lowest that was found with the gas whole, which may lie at another site", "energy_eV": -3.05, "lengths_Å": {"Ti65–N67": 2.04, "Ti65–Pd58": 2.77, "N67–Pd54": 2.15}, "bonded_neighbours_Å": {"Pd54": "N67 2.15, 9 Pd at 2.75 to 2.90, Ti65 2.82", "Pd58": "N94 2.19, 9 Pd at 2.77 to 2.90, Ti65 2.77", "Ti65": "N85 1.96, N94 2.03, N76 2.04, N67 2.04, Pd58 2.77, Pd54 2.82, Pd59 2.83", "N67": "C66 1.46, C68 1.47, Ti65 2.04, Pd54 2.15"}, "bader_charges_e": {"Pd54": 0.04, "Pd58": 0.01, "Ti65": 1.99, "N67": -1.1, "sum over the atoms from the gas": 0.31}, "moments_muB": {"cell": 23.69, "Pd54": 0.22, "Pd58": 0.26, "Ti65": 0.01, "N67": 0.03}, "work_function_eV": 3.37, "dipole_e_Å": 1.1, "other_bonds_since_the_reactants": "Pd54–Ti65, Pd54–N67, Pd58–Ti65, Pd58–N94, Pd59–Ti65 and Pd59–N76 formed"}, {"state": "the path's start", "is": "a minimum", "energy_eV": -2.78, "lengths_Å": {"Ti65–N67": 2.24, "Ti65–Pd53": 3.25, "N67–Pd53": 2.08}, "other_bonds_since_the_reactants": "Pd54–Ti65, Pd58–Ti65 and Pd59–N94 formed"}, {"state": "the saddle", "is": "a saddle", "energy_eV": -2.29, "lengths_Å": {"Ti65–N67": 3.68, "Ti65–Pd53": 3.75, "N67–Pd53": 2.03}, "imaginary_wavenumber_per_cm": 49, "bonded_neighbours_Å": {"Pd53": "N67 2.03, 9 Pd at 2.73 to 2.91", "Ti65": "N85 1.91, N76 1.95, N94 2.02, Pd58 2.57, Pd59 2.65, Pd54 2.66", "N67": "C66 1.44, C68 1.44, Pd53 2.03"}, "bader_charges_e": {"Pd53": 0.19, "Ti65": 1.93, "N67": -0.95, "sum over the atoms from the gas": 0.37}, "moments_muB": {"cell": 22.81, "Pd53": 0.08, "Ti65": -0.03, "N67": -0.02}, "work_function_eV": 3.57, "dipole_e_Å": 0.99, "other_bonds_since_the_reactants": "Pd54–Ti65, Pd58–Ti65, Pd59–Ti65 and Pd59–N94 formed"}, {"state": "the path's end", "is": "a minimum", "energy_eV": -2.32, "lengths_Å": {"Ti65–N67": 3.73, "Ti65–Pd53": 3.73, "N67–Pd53": 2.03}, "bonded_neighbours_Å": {"Pd53": "N67 2.03, 9 Pd at 2.73 to 2.92", "Ti65": "N85 1.91, N76 2.00, N94 2.02, Pd58 2.49, Pd54 2.63, Pd59 2.63", "N67": "C68 1.44, C66 1.44, Pd53 2.03"}, "bader_charges_e": {"Pd53": 0.18, "Ti65": 1.91, "N67": -0.95, "sum over the atoms from the gas": 0.34}, "moments_muB": {"cell": 22.78, "Pd53": 0.08, "Ti65": -0.03, "N67": -0.02}, "work_function_eV": 3.48, "dipole_e_Å": 1.04, "other_bonds_since_the_reactants": "Pd54–Ti65, Pd54–N76, Pd58–Ti65, Pd59–Ti65 and Pd59–N94 formed"}]}, "structures": {"about": "Positions in Å of the reacting groups and the atoms that hold them, with the vacuum along +z. The slab is periodic in its plane, so two bonded atoms may be printed a cell apart. The minima and saddles are r²SCAN+rVV10's.", "the path's start": "Pd53 2.76 6.37 12.87; Pd54 1.38 8.73 12.78; Pd58 4.13 8.74 12.79; Pd59 2.75 11.10 12.87; Ti65 2.77 8.72 15.11; C66 1.53 5.82 15.42; N67 2.74 6.49 14.94; C68 3.88 5.75 15.49; H69 1.49 4.78 15.06; H70 1.54 5.78 16.52; H71 0.63 6.34 15.09; H72 4.83 6.13 15.09; H73 3.82 4.68 15.24; H74 3.90 5.86 16.58; C75 -0.16 9.04 15.87; N76 1.20 8.71 16.22; C77 1.25 8.17 17.57; H78 -0.58 9.80 16.55; H79 -0.22 9.44 14.85; H80 -0.81 8.16 15.91; H81 2.21 7.71 17.79; H82 0.47 7.41 17.71; H83 1.06 8.96 18.32; C84 5.69 8.44 15.89; N85 4.32 8.75 16.25; C86 4.26 9.26 17.60; H87 5.77 8.07 14.86; H88 6.12 7.67 16.56; H89 6.33 9.33 15.97; H90 3.29 9.71 17.82; H91 4.45 8.46 18.34; H92 5.03 10.02 17.76; C93 1.67 11.70 15.50; N94 2.80 10.95 14.94; C95 4.02 11.61 15.42; H96 0.72 11.34 15.09; H97 1.65 11.58 16.59; H98 1.75 12.77 15.26; H99 4.91 11.09 15.07; H100 4.06 12.66 15.07; H101 4.03 11.64 16.52", "the saddle": "Pd53 2.75 6.27 12.94; Pd54 1.33 8.71 12.83; Pd58 4.11 8.72 12.83; Pd59 2.79 11.18 12.90; Ti65 2.79 9.46 14.92; C66 1.86 4.81 15.29; N67 2.85 5.77 14.90; C68 4.15 5.33 15.33; H69 1.98 3.82 14.74; H70 1.96 4.55 16.35; H71 0.85 5.18 15.11; H72 4.92 6.06 15.06; H73 4.44 4.34 14.89; H74 4.16 5.19 16.42; C75 -0.24 9.89 15.56; N76 0.96 9.07 15.44; C77 0.72 7.79 16.08; H78 -0.41 10.18 16.60; H79 -0.18 10.79 14.94; H80 -1.12 9.32 15.21; H81 1.62 7.17 16.03; H82 -0.09 7.26 15.57; H83 0.43 7.93 17.13; C84 5.48 8.72 16.07; N85 4.04 8.83 16.22; C86 3.63 8.46 17.56; H87 5.78 8.93 15.04; H88 5.83 7.71 16.32; H89 6.00 9.42 16.74; H90 2.57 8.66 17.72; H91 3.81 7.40 17.76; H92 4.19 9.04 18.31; C93 2.04 12.39 15.63; N94 3.02 11.46 15.06; C95 4.35 11.88 15.50; H96 1.04 12.20 15.25; H97 2.04 12.32 16.72; H98 2.31 13.42 15.35; H99 5.13 11.23 15.09; H100 4.56 12.91 15.16; H101 4.41 11.85 16.60", "the path's end": "Pd53 2.76 6.26 12.95; Pd54 1.30 8.70 12.91; Pd58 4.11 8.72 12.82; Pd59 2.79 11.19 12.89; Ti65 2.89 9.46 14.87; C66 1.95 4.73 15.31; N67 2.91 5.73 14.91; C68 4.23 5.32 15.32; H69 2.09 3.75 14.77; H70 2.07 4.50 16.38; H71 0.93 5.08 15.14; H72 4.98 6.07 15.05; H73 4.54 4.34 14.87; H74 4.25 5.18 16.41; C75 -0.17 9.87 15.44; N76 0.96 9.00 15.16; C77 0.73 7.73 15.86; H78 -0.19 10.14 16.51; H79 -0.14 10.79 14.84; H80 -1.12 9.36 15.20; H81 1.61 7.10 15.80; H82 -0.12 7.20 15.40; H83 0.48 7.93 16.91; C84 5.52 8.68 16.15; N85 4.08 8.81 16.21; C86 3.56 8.48 17.52; H87 5.89 8.87 15.13; H88 5.84 7.67 16.44; H89 6.02 9.39 16.84; H90 2.49 8.70 17.59; H91 3.70 7.42 17.74; H92 4.07 9.06 18.30; C93 2.09 12.37 15.65; N94 3.06 11.46 15.06; C95 4.39 11.88 15.50; H96 1.08 12.17 15.30; H97 2.11 12.30 16.75; H98 2.33 13.41 15.37; H99 5.18 11.24 15.07; H100 4.59 12.91 15.16; H101 4.46 11.84 16.59"}, "notes_on_the_results": {"doubts": ["r²SCAN+rVV10 makes this slab magnetic, which is probably an artefact of the functional, and an adsorbate that quenches its moments pays for that.", "In the saddle the molecule comes within 2.5 Å of its periodic image, so the values are those of a crowded layer.", "At the saddle none of the step's own bonds is clearly forming or breaking: each is either well beyond a bond's length or little changed by the unstable mode, in which N76 moves most. So it's either a very loose saddle or that of another motion on the way, such as a group's turning. Values that rest on it are this path's, and a better path may lie lower."]}, "run_times": ["search for the step's paths with the learned potential PET-MAD and D3(BJ) (101 atoms): 6,560 s on 16 vCPUs (AMD EPYC).", "first guesses at the step's saddles with the learned potential PET-MAD and D3(BJ) (101 atoms): 522 s on 16 vCPUs (AMD EPYC).", "searches for saddles and their ends with a learned potential, and not DFT, 3 runs (101 atoms): 32 to 494 s each on one shared H100.", "turning groups about their bonds, with no energies: 4 s on 4 vCPUs (Intel Xeon).", "relaxations with a learned potential, and not DFT, 2 runs (101 atoms): 67 to 68 s each on one shared H100.", "checks of the proposed structures with the learned potential PET-MAD and D3(BJ), 2 runs (101 atoms): 23 to 84 s each on 8 vCPUs (AMD EPYC, Intel Xeon).", "r²SCAN+rVV10 relaxation in our DFT code, with the learned potential PET-MAD choosing the steps (64 atoms): 382 s on 16 vCPUs (AMD EPYC).", "r²SCAN+rVV10 single point in our DFT code, with a search for lower electronic states (64 atoms): 393 s on 16 vCPUs (AMD EPYC).", "r²SCAN+rVV10 relaxation of a molecule in our DFT code, with the learned potential PET-MAD choosing the steps (37 atoms): 38 s on 16 vCPUs (AMD EPYC).", "r²SCAN+rVV10 single point of a molecule in our DFT code, with a search for lower electronic states (37 atoms): 40 s on 16 vCPUs (AMD EPYC).", "r²SCAN+rVV10 search for saddles and their ends in our DFT code, with the learned potential PET-MAD choosing the steps (101 atoms): 6,544 s on 32 vCPUs (AMD EPYC).", "r²SCAN+rVV10 single point in our DFT code, with a search for lower electronic states, 9 runs (101 atoms): 231 to 488 s each on 32 vCPUs (AMD EPYC, Intel Xeon).", "r²SCAN+rVV10 relaxation in our DFT code, with the learned potential PET-MAD choosing the steps, 6 runs (101 atoms): 388 to 1,158 s each on 32 vCPUs (AMD EPYC, Intel Xeon).", "search for the lowest product with the learned potential PET-MAD and D3(BJ) (101 atoms): 820 s on 16 vCPUs (AMD EPYC).", "rev-vdW-DF2 single point in our DFT code, with a search for lower electronic states (101 atoms): 156 s on 32 vCPUs (AMD EPYC).", "RPBE single point in our DFT code, with a search for lower electronic states (101 atoms): 354 s on 32 vCPUs (Intel Xeon).", "rev-vdW-DF2 single point of a molecule in our DFT code, with a search for lower electronic states (37 atoms): 34 s on 16 vCPUs (AMD EPYC).", "RPBE single point of a molecule in our DFT code, with a search for lower electronic states (37 atoms): 15 s on 16 vCPUs (AMD EPYC).", "rev-vdW-DF2 single point in our DFT code, with a search for lower electronic states (64 atoms): 438 s on 16 vCPUs (Intel Xeon).", "RPBE single point in our DFT code, with a search for lower electronic states (64 atoms): 645 s on 16 vCPUs (Intel Xeon).", "rev-vdW-DF2 single points on 3 structures in our DFT code, with a search for lower electronic states (101 atoms): 653 s on 32 vCPUs (Intel Xeon).", "RPBE single points on 3 structures in our DFT code, with a search for lower electronic states (101 atoms): 503 s on 32 vCPUs (AMD EPYC).", "r²SCAN+rVV10 force constants by finite differences in our DFT code, 3 runs (101 atoms): 3,332 to 4,530 s each on 32 vCPUs (AMD EPYC, Intel Xeon).", "r²SCAN+rVV10 force constants by finite differences in our DFT code, 2 runs (37 to 64 atoms): 417 to 936 s each on 16 vCPUs (AMD EPYC, AMD EPYC 9755)."]}